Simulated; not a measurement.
{"formula": "SrLa2In9", "space_group": "P4/mmm", "property": "electric field gradients and quadrupole couplings", "method": {"name": "r²SCAN", "program": "dft", "known_error": "In our tests on 74 crystals, 83 quadrupole couplings of various elements lay typically 10% from the measured ones, and within 25% four times in five, though small ones can be far off."}, "notes": ["The gradients are for atoms at rest. Vzz is the tensor's principal value of largest size. A coupling is the size of eQVzz/h, for the isotope's tabulated quadrupole moment Q (Stone, IAEA, INDC(NDS)-0833, 2021). A site's number counts its element's sites in the structure's order.", "Spin–orbit coupling is left out, which can move the gradients at and beside In. In our tests it moved some heavy elements' by next to nothing, and Bi's in Bi₂Se₃ by over half."], "caution": "Some of these results are doubtful; see the notes after them.", "structure": {"cell": {"a": 4.777, "c": 14.375}, "sites": [["Sr", "1a", 0, 0, 0], ["La", "2g", 0, 0, 0.3354], ["In", "1c", 0.5, 0.5, 0], ["In", "2e", 0, 0.5, 0.5], ["In", "2h", 0.5, 0.5, 0.3343], ["In", "4i", 0, 0.5, 0.1682]], "relaxed_in": "r²SCAN", "starting_structure": "a calculated one from the Alexandria database"}, "values": {"sites": {"Sr": {"Vzz_1e21_V_per_m2": 0.55, "asymmetry": 0.0, "isotope": "87Sr", "quadrupole_coupling_size_MHz": 4.02, "highest_NQR_line_MHz": 0.67}, "La": {"Vzz_1e21_V_per_m2": -0.4, "asymmetry": 0.0, "isotope": "139La", "quadrupole_coupling_size_MHz": 2.01, "highest_NQR_line_MHz": 0.43}, "In1": {"Vzz_1e21_V_per_m2": 6.83, "asymmetry": 0.0, "Vzz_axis": "along c", "isotope": "115In", "quadrupole_coupling_size_MHz": 127, "highest_NQR_line_MHz": 21.2}, "In2": {"Vzz_1e21_V_per_m2": 12.0, "asymmetry": 0.06, "Vzz_axis": "at right angles to c", "isotope": "115In", "quadrupole_coupling_size_MHz": 224, "highest_NQR_line_MHz": 37.4}, "In3": {"Vzz_1e21_V_per_m2": 11.4, "asymmetry": 0.0, "Vzz_axis": "along c", "isotope": "115In", "quadrupole_coupling_size_MHz": 213, "highest_NQR_line_MHz": 35.5}, "In4": {"Vzz_1e21_V_per_m2": 9.41, "asymmetry": 0.03, "Vzz_axis": "at right angles to c", "isotope": "115In", "quadrupole_coupling_size_MHz": 176, "highest_NQR_line_MHz": 29.3}}}, "ground_state": {"method": "r²SCAN", "program": "dft", "energy_above_hull_meV_per_atom": 44, "magnetic_order": "none"}, "notes_on_the_results": {"notes": ["By Löwdin's projections, In2's p orbital along the axis of Vzz holds 0.53 electrons, and the two across it 0.68 each on average; In3's p orbital along the axis of Vzz holds 0.53 electrons, and the two across it 0.68 each on average; In4's p orbital along the axis of Vzz holds 0.53 electrons, and the two across it 0.67 each on average. These counts move charge from anions to cations, so they compare only between sites with like neighbours, and to about 0.03 electron. In our tests an imbalance of under 0.2 electron followed the gradient poorly.", "At Sr and La, a coarser mesh of k-points may change the gradient by up to a quarter, or by 0.04 × 10²¹ V/m² where it is small."]}, "run_times": {"this_property": ["r²SCAN single point with electric field gradients (12 atoms, 588 k-points): 13 s on 16 vCPUs (AMD EPYC).", "r²SCAN single point with electric field gradients (12 atoms, 288 k-points): 26 s on 4 vCPUs (AMD EPYC).", "r²SCAN single point (12 atoms, 288 k-points): 39 s on 4 vCPUs (AMD EPYC).", "Together these used 7.8 vCPU-minutes."]}}